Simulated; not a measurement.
{"series": "H₂ molecules in amorphous In–Ga–Zn oxides with In:Ga = 2:1", "what_changes": "Zn's share of the cations, and the rate of cooling where the members' names differ in it", "about": "These values are gathered from the members' own records, and the series may have further members that aren't given here. A pair of members is compared in the methods that have both. The methods disagree on it if two put it in opposite orders, each by more than any stated margin, and it's otherwise too close to tell if one is within that margin. Signs are counted likewise. A percentage is null where the mean size is within the margin. Agreement between methods doesn't show that they're right.", "quantities": [{"quantity": "the mean over sites of the formation energy at charge 0, where H₂ stays whole, in eV", "methods_and_checks": ["Plane-wave PAW DFT, in periodic amorphous cells of about 72 metal atoms that a learned potential quenched and r²SCAN relaxed. r²SCAN found the structures, and the hybrids are single points there. DD-PBE0 has 1/ε∞ of exact exchange, and HISS is a double range-separated hybrid. \"HSE06, relaxed\" is no single point, but has each structure converged again in HSE06. At each charge DFT relaxed starting structures about the site, and for a full shell that stayed there a learned potential proposed more. The lowest form at the site was taken, which needn't be the lowest in the cell. Where hops were searched, it then settled, step by step, into any lower minimum that it reaches with its electrons kept, either over less than 0.2 eV or, if that minimum is no hop away, by a way no higher than its lowest hop. Values are for the settled form unless they say otherwise. Only intact H₂ was searched, and a split pair may lie lower. Its turning is treated as a harmonic vibration, which is crude in a wide void. A formation energy has the Fermi level at the conduction edge, counts O from ½O₂ and H from ½H₂ at rest, and has Kumagai and Oba's correction for a charge's images. A level (q/q′) is the Fermi level at which those charges tie. Levels are counted from the same method's conduction edge in the perfect cell, with its atoms at rest, so a negative one is in the gap and a positive one in the band. A site that has no such form, as one that traps nothing, has no value. Two sites of a cell that give the same values, as where they lead to one form, count once. The methods share their sites, so they can agree on a difference that is only the sites' scatter, and the margin is only about one standard error of a difference. From each method's conduction edge, 29 levels lay on average 0.57 eV higher in r²SCAN than in the RPA with G₀W₀'s edge, and 0.40 higher in HSE06 (19 and 14% of G₀W₀'s gap). DD-PBE0's and HISS's differed from the RPA's by 2 and 5% of it (root mean squares), though their gaps are 17% wider. In a larger sample r²SCAN's offset from the RPA was about 60% greater in Ga₂O₃ than in In-rich films, and HSE06's 35% (from seven and eight levels), so both probably understate a fall in levels with Ga. Shallow forms may ionise in a larger cell, and are commonest in films with little Ga. We found no measured energy of H₂ in such a film, so that is unchecked. In crystalline ZnO, r²SCAN's harmonic H–H stretch was 1.4% under the one that measured lines imply."], "members": [{"member": "In:Ga:Zn = 2:1:0, cooled at 10 K/ps", "note": "Over 6 of 8 sites, with a standard error of about 0.05.", "r²SCAN": 0.27, "HSE06": 0.37, "DD-PBE0": 0.35, "HISS": 0.27, "HSE06, relaxed": 0.39}, {"member": "In:Ga:Zn = 2:1:1, cooled at 10 K/ps", "note": "Over 7 of 8 sites, with a standard error of about 0.06.", "r²SCAN": 0.15, "HSE06": 0.25, "DD-PBE0": 0.24, "HISS": 0.18, "HSE06, relaxed": 0.26}, {"member": "In:Ga:Zn = 4:2:3, cooled at 10 K/ps", "note": "Over 6 of 6 sites, with a standard error of about 0.03.", "r²SCAN": 0.17, "HSE06": 0.28, "DD-PBE0": 0.27, "HISS": 0.23, "HSE06, relaxed": 0.29}, {"member": "In:Ga:Zn = 2:1:2, cooled at 10 K/ps", "note": "Over 4 of 7 sites, with a standard error of about 0.06.", "r²SCAN": 0.16, "HSE06": 0.26, "DD-PBE0": 0.25, "HISS": 0.19, "HSE06, relaxed": 0.26}, {"member": "In:Ga:Zn = 2:1:3, cooled at 10 K/ps", "note": "Over 6 of 7 sites, with a standard error of about 0.06.", "r²SCAN": 0.23, "HSE06": 0.33, "DD-PBE0": 0.32, "HISS": 0.26, "HSE06, relaxed": 0.34}], "agreement": {"margin": 0.09, "all methods": {"on_each_member's_sign": {"agree": 5, "disagree": 0}, "on_each_pair's_order": {"agree": 0, "disagree": 0, "too_close_to_tell": 10}}, "HSE06 against r²SCAN": {"on_each_member's_sign": {"agree": 5, "disagree": 0}, "on_each_pair's_order": {"agree": 2, "disagree": 0, "too_close_to_tell": 8}, "mean_difference": 0.102, "mean_absolute_difference_as_percent_of_the_mean_size": 52.0, "mean_absolute_difference_in_changes_between_members_as_percent_of_their_mean_size": null}, "DD-PBE0 against r²SCAN": {"on_each_member's_sign": {"agree": 5, "disagree": 0}, "on_each_pair's_order": {"agree": 2, "disagree": 0, "too_close_to_tell": 8}, "mean_difference": 0.09, "mean_absolute_difference_as_percent_of_the_mean_size": 45.9, "mean_absolute_difference_in_changes_between_members_as_percent_of_their_mean_size": null}, "HISS against r²SCAN": {"on_each_member's_sign": {"agree": 5, "disagree": 0}, "on_each_pair's_order": {"agree": 0, "disagree": 0, "too_close_to_tell": 10}, "mean_difference": 0.03, "mean_absolute_difference_as_percent_of_the_mean_size": 15.3, "mean_absolute_difference_in_changes_between_members_as_percent_of_their_mean_size": null}, "HSE06, relaxed against r²SCAN": {"on_each_member's_sign": {"agree": 5, "disagree": 0}, "on_each_pair's_order": {"agree": 3, "disagree": 0, "too_close_to_tell": 7}, "mean_difference": 0.112, "mean_absolute_difference_as_percent_of_the_mean_size": 57.1, "mean_absolute_difference_in_changes_between_members_as_percent_of_their_mean_size": null}}}, {"quantity": "the mean over sites of the barrier of the lowest hop found at charge 0 (from H₂ to one H on metal and a hydroxyl), in eV", "methods_and_checks": ["Plane-wave PAW DFT, in periodic amorphous cells of about 72 metal atoms that a learned potential quenched and r²SCAN relaxed. r²SCAN found the structures, and the hybrids are single points there. DD-PBE0 has 1/ε∞ of exact exchange, and HISS is a double range-separated hybrid. \"HSE06, relaxed\" is no single point, but has each structure converged again in HSE06. At each charge DFT relaxed starting structures about the site, and for a full shell that stayed there a learned potential proposed more. The lowest form at the site was taken, which needn't be the lowest in the cell. Where hops were searched, it then settled, step by step, into any lower minimum that it reaches with its electrons kept, either over less than 0.2 eV or, if that minimum is no hop away, by a way no higher than its lowest hop. Values are for the settled form unless they say otherwise. Only intact H₂ was searched, and a split pair may lie lower. Its turning is treated as a harmonic vibration, which is crude in a wide void. A hop moves an O or H by over 1.5 Å to another site, or changes what an H is bonded to. It keeps any trapped electrons at every minimum and saddle on its way, and in r²SCAN has a barrier back of at least 0.15 eV. Its barrier is r²SCAN's highest saddle over the start, with no zero-point energy or correction for images. Where it has several, those within 0.1 eV of that one were tested too, and some lower ones, as where its prefactor is large. Its rate adds the waiting time over any of them that lengthens the wait by a quarter or more in some method. An untested one may still be the slowest. A rate is along that one way, and counts no time in any minimum but the start. A hop's end may fall further. A single hop may be undone, so these aren't the activation energies of diffusion. A hop is a site's lowest of its sort in r²SCAN, even where the defect would sooner ionise. A site has no value where none of that sort was converged, and may have none where its search suggests a lower one, so those that have one needn't be typical. Nor has it one in a method in which the hop is shallow, with a filled level at its start or a counted saddle over the conduction edge or within 0.3 eV of it. Two sites of a cell that give the same values, as where they lead to one form, count once. The methods share their sites, so they can agree on a difference that is only the sites' scatter, and the margin is only about one standard error of a difference. Against the RPA at the same structures, 36 barriers of defects with H were on average 12% lower in r²SCAN, and 7 to 8% in HSE06 and DD-PBE0, while HISS's scattered by 12%. For 24 of bare vacancies, the root mean square difference was 5% in HSE06 and DD-PBE0, 10% in r²SCAN and 14% in HISS. Converged again in cells eight times as large, in r²SCAN at the lower cutoff, 61 barriers moved by 0.10 eV (root mean square; 12% of their mean), and most where the defect rearranges the film widely. Nine more had saddles whose filled level lay over r²SCAN's conduction edge or within 0.3 eV of it, and at least four of those ionised. Even with their electrons kept at the defect, the nine fell by 25% on average (17% in HSE06 at those structures), and two by over 75%. We found no measured barrier or rate that is known to be this defect's, so these values are unchecked. Models of films' anneals and transistors' drift that were built on like calculations have missed their tests against measurements."], "members": [{"member": "In:Ga:Zn = 2:1:0, cooled at 10 K/ps", "note": "Over 6 of 8 sites, with a standard error of about 0.10.", "r²SCAN": 0.71, "HSE06": 0.71, "DD-PBE0": 0.73, "HISS": 0.83, "HSE06, relaxed": 0.72}, {"member": "In:Ga:Zn = 2:1:1, cooled at 10 K/ps", "note": "Over 7 of 8 sites, with a standard error of about 0.07.", "r²SCAN": 0.5, "HSE06": 0.53, "DD-PBE0": 0.55, "HISS": 0.66, "HSE06, relaxed": 0.53}, {"member": "In:Ga:Zn = 4:2:3, cooled at 10 K/ps", "note": "Over 6 of 6 sites, with a standard error of about 0.04.", "r²SCAN": 0.46, "HSE06": 0.46, "DD-PBE0": 0.47, "HISS": 0.55, "HSE06, relaxed": 0.45}, {"member": "In:Ga:Zn = 2:1:2, cooled at 10 K/ps", "note": "Over 4 of 7 sites, with a standard error of about 0.02.", "r²SCAN": 0.41, "HSE06": 0.4, "DD-PBE0": 0.42, "HISS": 0.52, "HSE06, relaxed": 0.4}, {"member": "In:Ga:Zn = 2:1:3, cooled at 10 K/ps", "note": "Over 6 of 7 sites, with a standard error of about 0.07.", "r²SCAN": 0.51, "HSE06": 0.5, "DD-PBE0": 0.51, "HISS": 0.56, "HSE06, relaxed": 0.51}], "agreement": {"margin": 0.15, "all methods": {"on_each_member's_sign": {"agree": 5, "disagree": 0}, "on_each_pair's_order": {"agree": 4, "disagree": 0, "too_close_to_tell": 6}}, "HSE06 against r²SCAN": {"on_each_member's_sign": {"agree": 5, "disagree": 0}, "on_each_pair's_order": {"agree": 4, "disagree": 0, "too_close_to_tell": 6}, "mean_difference": 0.002, "mean_absolute_difference_as_percent_of_the_mean_size": 1.9, "mean_absolute_difference_in_changes_between_members_as_percent_of_their_mean_size": null}, "DD-PBE0 against r²SCAN": {"on_each_member's_sign": {"agree": 5, "disagree": 0}, "on_each_pair's_order": {"agree": 4, "disagree": 0, "too_close_to_tell": 6}, "mean_difference": 0.018, "mean_absolute_difference_as_percent_of_the_mean_size": 3.5, "mean_absolute_difference_in_changes_between_members_as_percent_of_their_mean_size": null}, "HISS against r²SCAN": {"on_each_member's_sign": {"agree": 5, "disagree": 0}, "on_each_pair's_order": {"agree": 4, "disagree": 0, "too_close_to_tell": 6}, "mean_difference": 0.106, "mean_absolute_difference_as_percent_of_the_mean_size": 20.5, "mean_absolute_difference_in_changes_between_members_as_percent_of_their_mean_size": null}, "HSE06, relaxed against r²SCAN": {"on_each_member's_sign": {"agree": 5, "disagree": 0}, "on_each_pair's_order": {"agree": 4, "disagree": 0, "too_close_to_tell": 6}, "mean_difference": 0.004, "mean_absolute_difference_as_percent_of_the_mean_size": 2.3, "mean_absolute_difference_in_changes_between_members_as_percent_of_their_mean_size": null}}}, {"quantity": "the mean over sites of log10 of the rate per second of the lowest hop found at charge 0 (from H₂ to one H on metal and a hydroxyl), at 400 °C", "methods_and_checks": ["Plane-wave PAW DFT, in periodic amorphous cells of about 72 metal atoms that a learned potential quenched and r²SCAN relaxed. r²SCAN found the structures, and the hybrids are single points there. DD-PBE0 has 1/ε∞ of exact exchange, and HISS is a double range-separated hybrid. \"HSE06, relaxed\" is no single point, but has each structure converged again in HSE06. At each charge DFT relaxed starting structures about the site, and for a full shell that stayed there a learned potential proposed more. The lowest form at the site was taken, which needn't be the lowest in the cell. Where hops were searched, it then settled, step by step, into any lower minimum that it reaches with its electrons kept, either over less than 0.2 eV or, if that minimum is no hop away, by a way no higher than its lowest hop. Values are for the settled form unless they say otherwise. Only intact H₂ was searched, and a split pair may lie lower. Its turning is treated as a harmonic vibration, which is crude in a wide void. A hop moves an O or H by over 1.5 Å to another site, or changes what an H is bonded to. It keeps any trapped electrons at every minimum and saddle on its way, and in r²SCAN has a barrier back of at least 0.15 eV. Its barrier is r²SCAN's highest saddle over the start, with no zero-point energy or correction for images. Where it has several, those within 0.1 eV of that one were tested too, and some lower ones, as where its prefactor is large. Its rate adds the waiting time over any of them that lengthens the wait by a quarter or more in some method. An untested one may still be the slowest. A rate is along that one way, and counts no time in any minimum but the start. A hop's end may fall further. A single hop may be undone, so these aren't the activation energies of diffusion. A hop is a site's lowest of its sort in r²SCAN, even where the defect would sooner ionise. A site has no value where none of that sort was converged, and may have none where its search suggests a lower one, so those that have one needn't be typical. Nor has it one in a method in which the hop is shallow, with a filled level at its start or a counted saddle over the conduction edge or within 0.3 eV of it. Rates are from harmonic transition-state theory with quantum modes and no thermal expansion, times Skodje and Truhlar's tunnelling factor for a parabolic barrier. A prefactor is one saddle's rate divided by exp(−barrier/kT), so it includes the zero-point energy, which the barrier leaves out. Every method's rate has r²SCAN's prefactor, in which any other mode within 15 cm⁻¹ of zero counts as 15. Two sites of a cell that give the same values, as where they lead to one form, count once. The methods share their sites, so they can agree on a difference that is only the sites' scatter, and the margin is only about one standard error of a difference. Against the RPA at the same structures, 36 barriers of defects with H were on average 12% lower in r²SCAN, and 7 to 8% in HSE06 and DD-PBE0, while HISS's scattered by 12%. For 24 of bare vacancies, the root mean square difference was 5% in HSE06 and DD-PBE0, 10% in r²SCAN and 14% in HISS. Converged again in cells eight times as large, in r²SCAN at the lower cutoff, 61 barriers moved by 0.10 eV (root mean square; 12% of their mean), and most where the defect rearranges the film widely. Nine more had saddles whose filled level lay over r²SCAN's conduction edge or within 0.3 eV of it, and at least four of those ionised. Even with their electrons kept at the defect, the nine fell by 25% on average (17% in HSE06 at those structures), and two by over 75%. We found no measured barrier or rate that is known to be this defect's, so these values are unchecked. Models of films' anneals and transistors' drift that were built on like calculations have missed their tests against measurements."], "members": [{"member": "In:Ga:Zn = 2:1:0, cooled at 10 K/ps", "note": "Over 6 of 8 sites, with a standard error of about 0.68.", "r²SCAN": 7.6, "HSE06": 7.6, "DD-PBE0": 7.5, "HISS": 6.8, "HSE06, relaxed": 7.6}, {"member": "In:Ga:Zn = 2:1:1, cooled at 10 K/ps", "note": "Over 7 of 8 sites, with a standard error of about 0.65.", "r²SCAN": 8.8, "HSE06": 8.6, "DD-PBE0": 8.5, "HISS": 7.6, "HSE06, relaxed": 8.6}, {"member": "In:Ga:Zn = 4:2:3, cooled at 10 K/ps", "note": "Over 6 of 6 sites, with a standard error of about 0.34.", "r²SCAN": 9.3, "HSE06": 9.4, "DD-PBE0": 9.3, "HISS": 8.6, "HSE06, relaxed": 9.4}, {"member": "In:Ga:Zn = 2:1:2, cooled at 10 K/ps", "note": "Over 4 of 7 sites, with a standard error of about 0.21.", "r²SCAN": 9.5, "HSE06": 9.6, "DD-PBE0": 9.5, "HISS": 8.7, "HSE06, relaxed": 9.6}, {"member": "In:Ga:Zn = 2:1:3, cooled at 10 K/ps", "note": "Over 6 of 7 sites, with a standard error of about 0.56.", "r²SCAN": 8.9, "HSE06": 9.0, "DD-PBE0": 8.9, "HISS": 8.5, "HSE06, relaxed": 8.9}], "agreement": {"margin": 0.96, "all methods": {"on_each_member's_sign": {"agree": 5, "disagree": 0}, "on_each_pair's_order": {"agree": 3, "disagree": 0, "too_close_to_tell": 7}}, "HSE06 against r²SCAN": {"on_each_member's_sign": {"agree": 5, "disagree": 0}, "on_each_pair's_order": {"agree": 4, "disagree": 0, "too_close_to_tell": 6}, "mean_difference": 0.02, "mean_absolute_difference_as_percent_of_the_mean_size": 1.1, "mean_absolute_difference_in_changes_between_members_as_percent_of_their_mean_size": null}, "DD-PBE0 against r²SCAN": {"on_each_member's_sign": {"agree": 5, "disagree": 0}, "on_each_pair's_order": {"agree": 4, "disagree": 0, "too_close_to_tell": 6}, "mean_difference": -0.08, "mean_absolute_difference_as_percent_of_the_mean_size": 0.9, "mean_absolute_difference_in_changes_between_members_as_percent_of_their_mean_size": null}, "HISS against r²SCAN": {"on_each_member's_sign": {"agree": 5, "disagree": 0}, "on_each_pair's_order": {"agree": 3, "disagree": 0, "too_close_to_tell": 7}, "mean_difference": -0.78, "mean_absolute_difference_as_percent_of_the_mean_size": 8.8, "mean_absolute_difference_in_changes_between_members_as_percent_of_their_mean_size": null}, "HSE06, relaxed against r²SCAN": {"on_each_member's_sign": {"agree": 5, "disagree": 0}, "on_each_pair's_order": {"agree": 4, "disagree": 0, "too_close_to_tell": 6}, "mean_difference": 0.0, "mean_absolute_difference_as_percent_of_the_mean_size": 0.9, "mean_absolute_difference_in_changes_between_members_as_percent_of_their_mean_size": null}}}, {"quantity": "the mean over sites of the barrier of the lowest hop found at charge 0 (H₂ moves to another place), in eV", "methods_and_checks": ["Plane-wave PAW DFT, in periodic amorphous cells of about 72 metal atoms that a learned potential quenched and r²SCAN relaxed. r²SCAN found the structures, and the hybrids are single points there. DD-PBE0 has 1/ε∞ of exact exchange, and HISS is a double range-separated hybrid. \"HSE06, relaxed\" is no single point, but has each structure converged again in HSE06. At each charge DFT relaxed starting structures about the site, and for a full shell that stayed there a learned potential proposed more. The lowest form at the site was taken, which needn't be the lowest in the cell. Where hops were searched, it then settled, step by step, into any lower minimum that it reaches with its electrons kept, either over less than 0.2 eV or, if that minimum is no hop away, by a way no higher than its lowest hop. Values are for the settled form unless they say otherwise. Only intact H₂ was searched, and a split pair may lie lower. Its turning is treated as a harmonic vibration, which is crude in a wide void. A hop moves an O or H by over 1.5 Å to another site, or changes what an H is bonded to. It keeps any trapped electrons at every minimum and saddle on its way, and in r²SCAN has a barrier back of at least 0.15 eV. Its barrier is r²SCAN's highest saddle over the start, with no zero-point energy or correction for images. Where it has several, those within 0.1 eV of that one were tested too, and some lower ones, as where its prefactor is large. Its rate adds the waiting time over any of them that lengthens the wait by a quarter or more in some method. An untested one may still be the slowest. A rate is along that one way, and counts no time in any minimum but the start. A hop's end may fall further. A single hop may be undone, so these aren't the activation energies of diffusion. A hop is a site's lowest of its sort in r²SCAN, even where the defect would sooner ionise. A site has no value where none of that sort was converged, and may have none where its search suggests a lower one, so those that have one needn't be typical. Nor has it one in a method in which the hop is shallow, with a filled level at its start or a counted saddle over the conduction edge or within 0.3 eV of it. Two sites of a cell that give the same values, as where they lead to one form, count once. The methods share their sites, so they can agree on a difference that is only the sites' scatter, and the margin is only about one standard error of a difference. Against the RPA at the same structures, 36 barriers of defects with H were on average 12% lower in r²SCAN, and 7 to 8% in HSE06 and DD-PBE0, while HISS's scattered by 12%. For 24 of bare vacancies, the root mean square difference was 5% in HSE06 and DD-PBE0, 10% in r²SCAN and 14% in HISS. Converged again in cells eight times as large, in r²SCAN at the lower cutoff, 61 barriers moved by 0.10 eV (root mean square; 12% of their mean), and most where the defect rearranges the film widely. Nine more had saddles whose filled level lay over r²SCAN's conduction edge or within 0.3 eV of it, and at least four of those ionised. Even with their electrons kept at the defect, the nine fell by 25% on average (17% in HSE06 at those structures), and two by over 75%. We found no measured barrier or rate that is known to be this defect's, so these values are unchecked. Models of films' anneals and transistors' drift that were built on like calculations have missed their tests against measurements."], "members": [{"member": "In:Ga:Zn = 2:1:0, cooled at 10 K/ps", "note": "Over 6 of 8 sites, with a standard error of about 0.15.", "r²SCAN": 1.26, "HSE06": 1.19, "DD-PBE0": 1.19, "HISS": 1.17, "HSE06, relaxed": 1.19}, {"member": "In:Ga:Zn = 2:1:1, cooled at 10 K/ps", "note": "Over 6 of 8 sites, with a standard error of about 0.13.", "r²SCAN": 0.96, "HSE06": 0.97, "DD-PBE0": 0.97, "HISS": 1.01, "HSE06, relaxed": 0.97}, {"member": "In:Ga:Zn = 4:2:3, cooled at 10 K/ps", "note": "Over 5 of 6 sites, with a standard error of about 0.30.", "r²SCAN": 1.33, "HSE06": 1.32, "DD-PBE0": 1.32, "HISS": 1.35, "HSE06, relaxed": 1.32}, {"member": "In:Ga:Zn = 2:1:2, cooled at 10 K/ps", "note": "Over 4 of 7 sites, with a standard error of about 0.14.", "r²SCAN": 0.73, "HSE06": 0.73, "DD-PBE0": 0.73, "HISS": 0.75, "HSE06, relaxed": 0.73}, {"member": "In:Ga:Zn = 2:1:3, cooled at 10 K/ps", "note": "Over 6 of 7 sites, with a standard error of about 0.15.", "r²SCAN": 1.03, "HSE06": 1.03, "DD-PBE0": 1.03, "HISS": 1.04, "HSE06, relaxed": 1.03}], "agreement": {"margin": 0.43, "all methods": {"on_each_member's_sign": {"agree": 5, "disagree": 0}, "on_each_pair's_order": {"agree": 1, "disagree": 0, "too_close_to_tell": 9}}, "HSE06 against r²SCAN": {"on_each_member's_sign": {"agree": 5, "disagree": 0}, "on_each_pair's_order": {"agree": 2, "disagree": 0, "too_close_to_tell": 8}, "mean_difference": -0.014, "mean_absolute_difference_as_percent_of_the_mean_size": 1.7, "mean_absolute_difference_in_changes_between_members_as_percent_of_their_mean_size": null}, "DD-PBE0 against r²SCAN": {"on_each_member's_sign": {"agree": 5, "disagree": 0}, "on_each_pair's_order": {"agree": 2, "disagree": 0, "too_close_to_tell": 8}, "mean_difference": -0.014, "mean_absolute_difference_as_percent_of_the_mean_size": 1.7, "mean_absolute_difference_in_changes_between_members_as_percent_of_their_mean_size": null}, "HISS against r²SCAN": {"on_each_member's_sign": {"agree": 5, "disagree": 0}, "on_each_pair's_order": {"agree": 1, "disagree": 0, "too_close_to_tell": 9}, "mean_difference": 0.002, "mean_absolute_difference_as_percent_of_the_mean_size": 3.6, "mean_absolute_difference_in_changes_between_members_as_percent_of_their_mean_size": null}, "HSE06, relaxed against r²SCAN": {"on_each_member's_sign": {"agree": 5, "disagree": 0}, "on_each_pair's_order": {"agree": 2, "disagree": 0, "too_close_to_tell": 8}, "mean_difference": -0.014, "mean_absolute_difference_as_percent_of_the_mean_size": 1.7, "mean_absolute_difference_in_changes_between_members_as_percent_of_their_mean_size": null}}}, {"quantity": "the mean over sites of log10 of the rate per second of the lowest hop found at charge 0 (H₂ moves to another place), at 400 °C", "methods_and_checks": ["Plane-wave PAW DFT, in periodic amorphous cells of about 72 metal atoms that a learned potential quenched and r²SCAN relaxed. r²SCAN found the structures, and the hybrids are single points there. DD-PBE0 has 1/ε∞ of exact exchange, and HISS is a double range-separated hybrid. \"HSE06, relaxed\" is no single point, but has each structure converged again in HSE06. At each charge DFT relaxed starting structures about the site, and for a full shell that stayed there a learned potential proposed more. The lowest form at the site was taken, which needn't be the lowest in the cell. Where hops were searched, it then settled, step by step, into any lower minimum that it reaches with its electrons kept, either over less than 0.2 eV or, if that minimum is no hop away, by a way no higher than its lowest hop. Values are for the settled form unless they say otherwise. Only intact H₂ was searched, and a split pair may lie lower. Its turning is treated as a harmonic vibration, which is crude in a wide void. A hop moves an O or H by over 1.5 Å to another site, or changes what an H is bonded to. It keeps any trapped electrons at every minimum and saddle on its way, and in r²SCAN has a barrier back of at least 0.15 eV. Its barrier is r²SCAN's highest saddle over the start, with no zero-point energy or correction for images. Where it has several, those within 0.1 eV of that one were tested too, and some lower ones, as where its prefactor is large. Its rate adds the waiting time over any of them that lengthens the wait by a quarter or more in some method. An untested one may still be the slowest. A rate is along that one way, and counts no time in any minimum but the start. A hop's end may fall further. A single hop may be undone, so these aren't the activation energies of diffusion. A hop is a site's lowest of its sort in r²SCAN, even where the defect would sooner ionise. A site has no value where none of that sort was converged, and may have none where its search suggests a lower one, so those that have one needn't be typical. Nor has it one in a method in which the hop is shallow, with a filled level at its start or a counted saddle over the conduction edge or within 0.3 eV of it. Rates are from harmonic transition-state theory with quantum modes and no thermal expansion, times Skodje and Truhlar's tunnelling factor for a parabolic barrier. A prefactor is one saddle's rate divided by exp(−barrier/kT), so it includes the zero-point energy, which the barrier leaves out. Every method's rate has r²SCAN's prefactor, in which any other mode within 15 cm⁻¹ of zero counts as 15. Two sites of a cell that give the same values, as where they lead to one form, count once. The methods share their sites, so they can agree on a difference that is only the sites' scatter, and the margin is only about one standard error of a difference. Against the RPA at the same structures, 36 barriers of defects with H were on average 12% lower in r²SCAN, and 7 to 8% in HSE06 and DD-PBE0, while HISS's scattered by 12%. For 24 of bare vacancies, the root mean square difference was 5% in HSE06 and DD-PBE0, 10% in r²SCAN and 14% in HISS. Converged again in cells eight times as large, in r²SCAN at the lower cutoff, 61 barriers moved by 0.10 eV (root mean square; 12% of their mean), and most where the defect rearranges the film widely. Nine more had saddles whose filled level lay over r²SCAN's conduction edge or within 0.3 eV of it, and at least four of those ionised. Even with their electrons kept at the defect, the nine fell by 25% on average (17% in HSE06 at those structures), and two by over 75%. We found no measured barrier or rate that is known to be this defect's, so these values are unchecked. Models of films' anneals and transistors' drift that were built on like calculations have missed their tests against measurements."], "members": [{"member": "In:Ga:Zn = 2:1:0, cooled at 10 K/ps", "note": "Over 6 of 8 sites, with a standard error of about 1.08.", "r²SCAN": 2.7, "HSE06": 3.2, "DD-PBE0": 3.2, "HISS": 3.3, "HSE06, relaxed": 3.2}, {"member": "In:Ga:Zn = 2:1:1, cooled at 10 K/ps", "note": "Over 6 of 8 sites, with a standard error of about 1.00.", "r²SCAN": 5.3, "HSE06": 5.2, "DD-PBE0": 5.2, "HISS": 4.9, "HSE06, relaxed": 5.3}, {"member": "In:Ga:Zn = 4:2:3, cooled at 10 K/ps", "note": "Over 5 of 6 sites, with a standard error of about 2.33.", "r²SCAN": 2.4, "HSE06": 2.5, "DD-PBE0": 2.5, "HISS": 2.2, "HSE06, relaxed": 2.5}, {"member": "In:Ga:Zn = 2:1:2, cooled at 10 K/ps", "note": "Over 4 of 7 sites, with a standard error of about 1.27.", "r²SCAN": 6.9, "HSE06": 6.9, "DD-PBE0": 6.9, "HISS": 6.7, "HSE06, relaxed": 6.9}, {"member": "In:Ga:Zn = 2:1:3, cooled at 10 K/ps", "note": "Over 6 of 7 sites, with a standard error of about 1.27.", "r²SCAN": 4.5, "HSE06": 4.6, "DD-PBE0": 4.6, "HISS": 4.5, "HSE06, relaxed": 4.6}], "agreement": {"margin": 3.29, "all methods": {"on_each_member's_sign": {"agree": 3, "disagree": 0, "too_close_to_tell": 2}, "on_each_pair's_order": {"agree": 2, "disagree": 0, "too_close_to_tell": 8}}, "HSE06 against r²SCAN": {"on_each_member's_sign": {"agree": 3, "disagree": 0, "too_close_to_tell": 2}, "on_each_pair's_order": {"agree": 2, "disagree": 0, "too_close_to_tell": 8}, "mean_difference": 0.12, "mean_absolute_difference_as_percent_of_the_mean_size": 3.7, "mean_absolute_difference_in_changes_between_members_as_percent_of_their_mean_size": null}, "DD-PBE0 against r²SCAN": {"on_each_member's_sign": {"agree": 3, "disagree": 0, "too_close_to_tell": 2}, "on_each_pair's_order": {"agree": 2, "disagree": 0, "too_close_to_tell": 8}, "mean_difference": 0.12, "mean_absolute_difference_as_percent_of_the_mean_size": 3.7, "mean_absolute_difference_in_changes_between_members_as_percent_of_their_mean_size": null}, "HISS against r²SCAN": {"on_each_member's_sign": {"agree": 3, "disagree": 0, "too_close_to_tell": 2}, "on_each_pair's_order": {"agree": 2, "disagree": 0, "too_close_to_tell": 8}, "mean_difference": -0.04, "mean_absolute_difference_as_percent_of_the_mean_size": 6.4, "mean_absolute_difference_in_changes_between_members_as_percent_of_their_mean_size": null}, "HSE06, relaxed against r²SCAN": {"on_each_member's_sign": {"agree": 3, "disagree": 0, "too_close_to_tell": 2}, "on_each_pair's_order": {"agree": 2, "disagree": 0, "too_close_to_tell": 8}, "mean_difference": 0.14, "mean_absolute_difference_as_percent_of_the_mean_size": 3.2, "mean_absolute_difference_in_changes_between_members_as_percent_of_their_mean_size": null}}}]}